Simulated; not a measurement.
{"formula": "Rb2CaCuBr6", "space_group": "P4/mmm", "property": "band gap", "method": {"name": "HSE06, without phonons or spin–orbit coupling", "program": "dft", "known_error": "In our tests HSE06 left no gap in two magnets that are measured to have one of about 1 eV or more."}, "notes": ["The calculation keeps the crystal's symmetry, so it could miss a gap that needs orbitals or charges to order, or atoms to pair.", "The remaining notes are on the crystal's structure and ground state.", "Without a U, r²SCAN+rVV10 can turn an insulating oxide or halide with moments into a metal.", "r²SCAN+rVV10 can give a metal moments that are too large, or that the real one lacks, and can choose the wrong order."], "caution": "The crystal's structure or ground state is in some doubt; see the notes after the results.", "values": {"band_gap_eV": 0.0, "sizes_of_the_largest_moments_within_atomic_spheres_μB": {"Cu": 0.59}}, "structure": {"cell": {"a": 5.483, "c": 10.479}, "sites": [["Rb", "2g", 0, 0, 0.2716], ["Ca", "1c", 0.5, 0.5, 0], ["Cu", "1d", 0.5, 0.5, 0.5], ["Br", "2e", 0, 0.5, 0.5], ["Br", "2f", 0, 0.5, 0], ["Br", "2h", 0.5, 0.5, 0.272]], "relaxed_in": "r²SCAN+rVV10", "starting_structure": "a calculated one from the Alexandria database"}, "ground_state": {"method": "r²SCAN+rVV10", "program": "dft", "energy_above_hull_meV_per_atom": 59, "band_gap_eV": 0.0, "magnetic_order": "antiferromagnetic", "kind_of_order_is_decided_in_this_method": false}, "notes_on_the_results": {"notes": ["The remaining notes are on the crystal's structure and ground state.", "The magnetic order is undecided, since the lowest states are too close to rank with confidence.", "The Cu ions lie on a symmetry axis and, by a rough count from the net moment, may have their d level partly filled, and no run started from a Jahn–Teller distortion that alternates from ion to ion. So r²SCAN+rVV10 could have missed a gap that needs such a distortion, or an order of the orbitals or charges."]}, "run_times": {"this_property": ["HSE06 single point with band energies, 2 runs (20 atoms, 36 k-points, bands at 3 k-points, spin-polarised): 33 to 35 s each on 32 vCPUs (AMD EPYC).", "PBEsol+U single point, 2 runs (20 atoms, 9 k-points, spin-polarised): 5 to 7 s each on 4 vCPUs (AMD EPYC).", "PBEsol+U search for the lowest filling of the orbitals (20 atoms, 9 k-points, spin-polarised, light settings): 6 s on 4 vCPUs (AMD EPYC).", "Together these used 37 vCPU-minutes."]}}